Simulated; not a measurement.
{"formula": "ScCoNi", "space_group": "Imma", "property": "magnetocrystalline anisotropy and orbital moments", "method": {"name": "r²SCAN with spin–orbit coupling, in the projected form, by second variation, summed by tetrahedra, without the spins' canting", "program": "dft", "known_error": "On 20 ferromagnetic metals in our tests, given their measured structures and orders, it had the measured easy direction for 16 and the anisotropy constant within a factor of two for 10, but another order can reverse its sign. r²SCAN has no unique form for spins that can tilt. On 60 random magnets with small cells, in the DFT code but with smearing, older PAW data and coarser k-meshes, the spin–orbit part in its multicollinear form, which we trust less, differed from the projected form's by a median of 21%, and had the other sign for 6."}, "notes": ["The anisotropy field is 2K/M, the magnetic hardness is √(K/μ₀M²), and the bound on the energy product is for a coercivity as large as that field.", "The anisotropy is for 0 K, and includes the dipolar energy. We haven't tested the orbital moments against measurements.", "The remaining notes are on the crystal's structure and ground state.", "r²SCAN puts the magnetic metals Cr, Fe and Co too low in energy beside many of their compounds, so one that has been made can seem unstable, most of all where that element is among its competing phases.", "r²SCAN can give a metal moments that are too large, or that the real one lacks, and can choose the wrong order."], "structure": {"cell": {"a": 4.716, "b": 4.872, "c": 7.058}, "sites": [["Sc", "4e", 0, 0.25, 0.6223], ["Co", "4c", 0.25, 0.25, 0.25], ["Ni", "4a", 0, 0, 0]], "relaxed_in": "r²SCAN", "starting_structure": "a calculated one from the Alexandria database"}, "values": {"anisotropy_constant_MJ_per_m3": 0.2, "anisotropy_energy_meV_per_magnetic_atom": 0.05, "easy_axis": "c", "hard_axis": "a", "direction_is_clear_of_the_k_point_error": true, "anisotropy_field_T": 1.6, "magnetic_hardness_parameter": 1.58, "bound_on_the_energy_product_kJ_per_m3": 20, "spin_magnetisation_T": 0.31, "orbital_moments_μB": {"spins along c": {"Sc": -0.007, "Co": 0.066, "Ni": 0.019}, "spins along b": {"Sc": -0.003, "Co": 0.069, "Ni": 0.014}}}, "ground_state": {"method": "r²SCAN", "program": "dft", "energy_above_hull_meV_per_atom": 35, "magnetic_order": "ferromagnetic"}, "notes_on_the_results": {"notes": ["Spin–orbit coupling is added to the collinear state by second variation. In r²SCAN the spin moments within atomic spheres are Sc −0.26, Co 1.44, Ni 0.25 μB.", "The easiest direction is c. Spins along b cost 0.050 meV per magnetic atom more, and along a, the hardest, 0.066. The barrier between the first two is K = 0.196 MJ/m³, to within about 0.036 from the k-points and how they are summed.", "In meV per magnetic atom, the energy along b less that along c is made of +0.044 from spin–orbit coupling in second variation with smearing, +0.000 from removing the smearing and +0.005 from the dipolar fields between the atoms (without a sample's shape). Half the change in each element's spin–orbit energy is Sc +0.000, Co −0.004, Ni +0.048. That splits what two elements cause together equally between them, and would add up to the first part if second order were exact.", "Orbital moments are means over a site's atoms, projected on orthogonalised (Löwdin) atomic orbitals, in second variation, and positive where parallel to the atom's spin.", "The dipolar part is summed over the spin density of the run without spin–orbit coupling. It leaves out each atom's field on itself, taking an atom to be all the points that lie nearest to it.", "In its projected form, r²SCAN sees the spin density only along the direction that is being tested, so a tilt of the spins away from that direction has no exchange field. Symmetry lets the spins cant when they lie along some of these directions. The projected form leaves out the energy of that canting, which can exceed the whole anisotropy, and reverse its sign.", "The finest k-mesh has 4,096 points. The directions' energies are summed on it by tetrahedra, which have no smearing but converge more slowly with the k-mesh. The density, the spin and orbital moments and the elements' shares have a Gaussian smearing of 0.1 eV. The PAW data and the cutoff, of 561 eV, are the defaults of the DFT code."]}, "run_times": {"this_property": ["r²SCAN single point (6 atoms, 8×8×8 k-mesh, spin-polarised): 43 s on 4 vCPUs (Intel Xeon).", "NumPy and SciPy, dipolar sum over the spin density: 5 s on 4 vCPUs (Intel Xeon).", "r²SCAN single point with force-theorem magnetic anisotropy, continued from the converged state (6 atoms, 8×8×8 k-mesh, 16×16×16 k-mesh for the non-self-consistent bands, spin-polarised): 6.3 min on 4 vCPUs (Intel Xeon).", "Together these used 28 vCPU-minutes."]}}